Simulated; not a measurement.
{"formula": "TmNiSb", "space_group": "F-43m", "property": "large polarons", "method": {"name": "r²SCAN, by Fröhlich's model and Feynman's solution of it, from the band masses, the Born charges and the vibrations at Γ", "program": "our DFT code", "known_error": "In our tests on six simple semiconductors and halides, the electrons' coupling lay within 20% of the value that follows from measurements in five (listed by Devreese, arXiv:cond-mat/0004497) and was half of it in CuCl (whose measured phonon we took from memory), and holes, edges of d or f bands and compounds of Pb, Bi or Po weren't tested; none of those tests used our PAW files with 4f in the core."}, "notes": ["Spin–orbit coupling is left out. Where an edge is made of the levels of Sb, other than s levels, it can change that carrier's mass severalfold, and the other values change with the mass.", "With 4f held in the core, the band edges are those of the other electrons, and the real crystal may have a 4f level between them.", "Masses are in electron masses, at the polar phonons' energy from each band edge, and α is the Fröhlich coupling. The model leaves out short-range forces, which can trap a carrier whatever its α.", "The remaining notes are on the crystal's structure and ground state.", "Tm is calculated as trivalent, with its 4f electrons held in the core, so their moment and levels are left out. Its PAW file is pslibrary's, regenerated with an added f projector that was set by agreement with VASP.", "Tm's empty 4f level may really lie below the conduction band, and narrow the gap.", "The ground state's values with spin–orbit coupling are our DFT code's without it, plus the changes that VASP finds in r²SCAN, since our DFT code can't add it with our PAW files that hold 4f electrons in the core."], "caution": "Some of these results are doubtful; see the notes after them.", "structure": {"cell": {"a": 6.247}, "sites": [["Tm", "4a", 0, 0, 0], ["Ni", "4c", 0.25, 0.25, 0.25], ["Sb", "4b", 0.5, 0.5, 0.5]], "relaxed_in": "r²SCAN", "starting_structure": "a measured one from the Crystallography Open Database"}, "values": {"electron_frohlich_coupling": 0.215, "electron_polaron_binding_meV": 5.2, "electron_polaron_mass_m_e": 0.7, "hole_frohlich_coupling": 0.127, "hole_polaron_binding_meV": 3.1, "hole_polaron_mass_m_e": 0.31, "mean_longitudinal_polar_phonon_meV": 24}, "ground_state": {"method": "r²SCAN", "program": "our DFT code", "energy_above_hull_meV_per_atom": 0, "magnetic_order_without_4f_moments": "none"}, "notes_on_the_results": {"notes": ["ε∞ is 16.52 and ε₀ is 19.5, and 1/ε∞ − 1/ε₀, as a mean over directions, is 0.00926. The longitudinal polar modes that screen most lie at about 24 meV.", "Electrons, at X: the conductivity mass is 0.67, and α uses ⟨√m⟩² = 0.96. Summed over the polar modes, α is 0.22, and with a mean phonon of 24 meV the length √(ħ/2mω) is 12.8 Å. The polaron is bound by 5.2 meV, and its mass is 0.70. With the band's anisotropy, the coupling adds to the polaron's mass, to first order, as α = 0.28 would in a round band. By direction and band, the masses run from about 0.48 to 12 or more, so one mass stands for them only roughly.", "Holes, at Γ: the conductivity mass is 0.30, and α uses ⟨√m⟩² = 0.33, over 3 bands. Summed over the polar modes, α is 0.13, and with a mean phonon of 24 meV the length √(ħ/2mω) is 21.7 Å. The polaron is bound by 3.1 meV, and its mass is 0.31. By direction and band, the masses run from about 0.099 to 1.6 or more, so one mass stands for them only roughly.", "Each band within 0.12 eV of an edge is calculated out to 0.4 Å⁻¹ from it, and interpolated smoothly between the calculated directions. The conductivity mass is from the carriers' mean squared speed in those bands, by Boltzmann's weights. Their kT is set to two fifths of the phonons' energy, so that a parabolic band's current would be carried at that energy.", "For the coupling and the range of masses, a band is taken as a parabola in each direction, which understates α and the polaron's mass where it flattens further out. Where it doesn't reach the phonons' energy, the parabola is fitted where it comes nearest to that, and is rough. In the coupling, a split-off band counts by its Boltzmann factor at 300 K, or is left out if it's over 0.04 eV away and flat in some direction. A polaron's mass is the conductivity mass times the factor that Feynman's whole solution gives for the ellipsoid that best fits its band.", "With so narrow a calculated gap, ε∞ and a light band's mass can be far off, and the polarons' values with them.", "The remaining notes are on the crystal's structure and ground state.", "Without spin–orbit coupling, a narrow gap in r²SCAN of a compound of Sb, Te, Hg or Tl can be too wide as well as too narrow."]}, "run_times": {"this_property": ["Our DFT code, r²SCAN DFPT Γ-point phonons, permittivity and Born charges with their ground state (3 atoms, 7×7×7 k-mesh, 10×10×10 non-uniform k-mesh for the field's response in a reduced basis): 1.8 min on 4 vCPUs (AMD EPYC).", "Our DFT code, r²SCAN single point with band energies, 2 runs (3 atoms, 7×7×7 k-mesh): 7 s (bands at 56 k-points) and 7 s (bands at 49 k-points) on 4 vCPUs (AMD EPYC).", "Our DFT code, r²SCAN single point with band energies (3 atoms, 7×7×7 k-mesh, bands at 169 k-points): 9 s on 16 vCPUs (Intel Xeon).", "Together these used 10 vCPU-minutes."]}}